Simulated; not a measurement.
{"formula": "C32H28CuN4O8", "space_group": "P-1", "property": "magnetic ground state among collinear orders", "method": {"name": "r²SCAN+rVV10", "program": "dft", "known_error": "On insulators without a U in our tests, it told rightly whether a magnet has a net moment or is an antiferromagnet in 124 of 135, missed measured ordered moments by 0.4 μB on average, and gave an order to 9 of 22 that really have none. Its competing phases and elements may have used any of our builds. Put on one zero, their energies agreed within 0.13 meV per atom in nine of ten, but about one magnetic run in fifty ended in another state."}, "notes": ["The moments are spins alone, and a site's is that within a sphere whose radius is about 0.4 of its atom's shortest bond.", "A label such as N1 counts that element's sites, in the structure's order.", "Without a U, the gap in r²SCAN+rVV10 of a compound with moments on an open d shell can be several times too narrow."], "caution": "Some of these results are doubtful; see the notes after them.", "structure": {"cell": {"a": 6.333, "b": 8.375, "c": 12.777, "alpha": 86.66, "beta": 89.1, "gamma": 84.16}, "sites": [["N", "2i", 0.1557, 0.9052, 0.1301], ["N", "2i", 0.2413, 0.9076, 0.912], ["H", "2i", -0.0231, 0.4593, 0.877], ["H", "2i", 0.0699, 0.3838, 0.2957], ["H", "2i", 0.0747, 0.427, 0.689], ["H", "2i", 0.1012, 0.6397, 0.876], ["H", "2i", 0.1239, 0.1891, 0.4317], ["H", "2i", 0.208, 0.4564, 0.4941], ["H", "2i", 0.2077, 0.6052, 0.6862], ["H", "2i", 0.2226, 0.8277, 0.3876], ["H", "2i", 0.2902, 0.2935, 0.1389], ["H", "2i", 0.383, 0.1047, 0.468], ["H", "2i", 0.395, 0.3902, 0.3979], ["H", "2i", 0.4637, 0.3669, 0.5315], ["H", "2i", 0.4488, 0.2892, 0.7292], ["H", "2i", 0.497, 0.1686, 0.3105], ["Cu", "1a", 0, 0, 0], ["C", "2i", 0.0837, 0.9138, 0.2312], ["C", "2i", 0.0794, 0.5435, 0.7227], ["C", "2i", 0.1093, 0.007, 0.7381], ["C", "2i", 0.1012, 0.5248, 0.8402], ["C", "2i", 0.171, 0.0185, 0.6247], ["C", "2i", 0.2385, 0.8344, 0.3032], ["C", "2i", 0.2565, 0.1988, 0.4836], ["C", "2i", 0.257, 0.9211, 0.8049], ["C", "2i", 0.3061, 0.3098, 0.9337], ["C", "2i", 0.3345, 0.3629, 0.4767], ["C", "2i", 0.3503, 0.8177, 0.136], ["C", "2i", 0.4048, 0.7758, 0.2441], ["C", "2i", 0.4255, 0.8207, 0.9453], ["C", "2i", 0.4426, 0.2242, 0.1433], ["C", "2i", 0.4534, 0.8391, 0.77], ["C", "2i", 0.4788, 0.778, 0.0496], ["O", "2i", 0.1479, 0.2712, 0.9797], ["O", "2i", 0.1822, 0.1712, 0.5907], ["O", "2i", 0.2138, 0.9048, 0.5707], ["O", "2i", 0.3058, 0.4359, 0.865]], "relaxed_in": "r²SCAN+rVV10", "starting_structure": "a measured one from the Crystallography Open Database"}, "values": {"magnetic_order": "ferromagnetic", "kind_of_order_is_decided_in_this_method": false, "net_moment_μB_per_formula_unit": 1.0, "magnetisation_T": 0.017, "site_moments_μB": {"N1": 0.06, "N2": 0.06, "Cu": 0.67}}, "ground_state": {"method": "r²SCAN+rVV10", "program": "dft", "energy_above_hull_meV_per_atom": 224}, "notes_on_the_results": {"notes": ["The lowest orders that were compared lie within 1 meV per magnetic atom of each other, so in this method the crystal would order only below about 10 K, if at all, unless other pairs of spins couple more strongly.", "Its volume ends 5% smaller than in the measured structure from which it began. The calculation leaves out thermal and zero-point expansion.", "The magnetic order is undecided, since the lowest states are too close to rank with confidence. One of them has opposed spins and no net moment, and the values are for another.", "This is the lowest state found from nine collinear starts. With the full k-points, and relaxed only where that promised a gain, the best other state, in which the share of Cu–Cu pairs that are opposed is all at 6.33 Å, all at 8.37 Å and all at 12.78 Å, lies within 0.1 meV per Cu of it."]}}